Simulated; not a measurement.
{"formula": "BiScO3", "space_group": "P2_1/c", "property": "phonon spectrum", "method": {"name": "harmonic phonons by finite displacements in r²SCAN", "program": "The DFT code for the forces and phonopy 4.13 for the interpolation, with our own scripts for the force constants and sums", "known_error": "In our tests of r²SCAN on insulators without moments, the highest optical frequency at Γ, without any longitudinal shift, was typically 1.3% from the measured one (91 crystals) and the entropy at 298 K 1.2% (62), with nine in ten within about 6 and 4%, but one soft polar mode was 30% too low."}, "notes": ["The force constants are from frozen waves at 8 distinct wavevectors, on a superlattice that is at least 11 Å across.", "The LO–TO splitting is from Born charges and ε∞ found by perturbation theory with r²SCAN.", "The optical frequencies at Γ are without the shift of the longitudinal modes.", "The sums over the modes are given whether or not the crystal survives to each temperature, and leave out anharmonicity and thermal expansion.", "An instability between the calculated wavevectors could be missed, as could a weak one to a uniform strain.", "The Debye temperature is that of a Debye spectrum with the same mean frequency, and can lie far from the usual one, which rests on the sound waves.", "The dispersion's lines are in the reciprocal axes of the conventional cell, and run from Γ up to the wave that doubles the primitive cell. A point with * is interpolated, which is least sure for the lowest branches, and can make a real mode imaginary. At ζ = 0 the longitudinal modes have their shift for that direction.", "Wavevectors q are in the reciprocal axes of the conventional cell.", "The vibrations are calculated without spin–orbit coupling, which can shift them with such heavy atoms.", "The remaining notes are on the crystal's structure and ground state.", "With spin–orbit coupling a gap in r²SCAN is usually too narrow, so it needn't be nearer the real one than the gap without."], "structure": {"cell": {"a": 6.638, "b": 5.567, "c": 7.676, "beta": 99.14}, "sites": [["Bi", "4e", 0.1436, 0.2184, 0.142], ["Sc", "4e", 0.4257, 0.7434, 0.0707], ["O", "4e", 0.1297, 0.6558, 0.5783], ["O", "4e", 0.2898, 0.0796, 0.4495], ["O", "4e", 0.4953, 0.5939, 0.3317]], "relaxed_in": "r²SCAN", "starting_structure": "a calculated one from the Alexandria database"}, "values": {"has_imaginary_modes": false, "highest_frequency_cm-1": 644, "optical_frequencies_at_gamma_cm-1": [47, 60, 64, 65, 83, 86, 96, 111, 126, 136, 143, 151, 179, 190, 199, 202, 223, 224, 231, 238, 243, 252, 273, 293, 296, 301, 302, 310, 332, 333, 338, 345, 352, 361, 370, 371, 389, 397, 406, 413, 423, 425, 432, 432, 449, 459, 465, 479, 486, 494, 518, 524, 546, 563, 573, 610, 629], "highest_longitudinal_frequency_at_gamma_cm-1": 635, "frequencies_at_zone_boundary_cm-1": {"q = (1/2, 0, 0)": [36, 52, 53, 55, 62, 62, 72, 77, 98, 106, 110, 123, 126, 141, 149, 178, 181, 195, 202, 214, 226, 238, 242, 243, 260, 281, 284, 292, 292, 313, 314, 338, 340, 342, 343, 353, 356, 362, 388, 395, 397, 402, 411, 423, 442, 444, 448, 458, 460, 468, 486, 486, 518, 532, 547, 573, 586, 591, 616, 644], "q = (0, 1/2, 0)": [44, 44, 59, 59, 72, 72, 78, 78, 95, 95, 129, 129, 148, 148, 159, 159, 179, 179, 204, 204, 219, 219, 243, 243, 267, 267, 282, 282, 304, 304, 317, 317, 344, 344, 360, 360, 364, 364, 376, 376, 404, 404, 413, 413, 434, 434, 458, 458, 467, 467, 482, 482, 528, 528, 571, 571, 600, 600, 618, 618], "q = (1/2, 1/2, 0)": [46, 46, 57, 57, 61, 61, 82, 82, 100, 100, 131, 131, 147, 147, 156, 156, 185, 185, 194, 194, 237, 237, 250, 250, 250, 250, 271, 271, 302, 302, 313, 313, 348, 348, 352, 352, 359, 359, 378, 378, 402, 402, 416, 416, 435, 435, 458, 458, 462, 462, 481, 481, 540, 540, 561, 561, 594, 594, 636, 636], "q = (0, 0, 1/2)": [46, 46, 48, 48, 64, 64, 74, 74, 98, 98, 126, 126, 138, 138, 180, 180, 190, 190, 200, 200, 242, 242, 244, 244, 247, 247, 303, 303, 320, 320, 329, 329, 337, 337, 356, 356, 366, 366, 381, 381, 403, 403, 419, 419, 436, 436, 453, 453, 462, 462, 492, 492, 521, 521, 562, 562, 575, 575, 625, 625], "q = (1/2, 0, 1/2)": [48, 48, 64, 64, 74, 74, 82, 82, 90, 90, 104, 104, 124, 124, 176, 176, 192, 192, 205, 205, 220, 220, 249, 249, 267, 267, 292, 292, 315, 315, 329, 329, 343, 343, 346, 346, 363, 363, 379, 379, 404, 404, 411, 411, 436, 436, 448, 448, 469, 469, 480, 480, 527, 527, 569, 569, 598, 598, 617, 617], "q = (1/2, 1/2, 1/2)": [50, 50, 59, 59, 66, 66, 83, 83, 94, 94, 120, 120, 138, 138, 172, 172, 181, 181, 190, 190, 228, 228, 243, 243, 276, 276, 290, 290, 297, 297, 316, 316, 336, 336, 357, 357, 366, 366, 383, 383, 389, 389, 412, 412, 434, 434, 434, 434, 468, 468, 481, 481, 553, 553, 556, 556, 603, 603, 627, 627], "q = (0, 1/2, 1/2)": [58, 58, 60, 60, 70, 70, 83, 83, 86, 86, 131, 131, 147, 147, 167, 167, 184, 184, 192, 192, 236, 236, 241, 241, 273, 273, 283, 283, 294, 294, 319, 319, 352, 352, 354, 354, 365, 365, 375, 375, 403, 403, 406, 406, 419, 419, 450, 450, 466, 466, 493, 493, 542, 542, 556, 556, 599, 599, 623, 623]}, "dispersion_cm-1": {"(ζ, 0, 0)": {"ζ = 0": [0, 0, 0, 47, 60, 64, 66, 83, 96, 111, 126, 126, 136, 151, 179, 184, 190, 199, 201, 223, 224, 231, 243, 246, 252, 273, 293, 296, 301, 302, 310, 333, 338, 343, 345, 352, 361, 370, 379, 389, 397, 409, 413, 423, 425, 432, 449, 459, 465, 479, 486, 494, 518, 524, 546, 562, 573, 610, 629, 633], "ζ = 1/4*": [31, 35, 42, 47, 54, 66, 73, 88, 92, 95, 124, 128, 128, 148, 161, 183, 187, 201, 206, 211, 225, 231, 240, 250, 253, 275, 290, 293, 295, 312, 313, 332, 336, 343, 344, 355, 361, 362, 389, 393, 396, 400, 413, 424, 434, 437, 443, 462, 463, 476, 485, 491, 518, 523, 552, 564, 576, 602, 624, 639], "ζ = 1/2": [36, 52, 53, 55, 62, 62, 72, 77, 98, 106, 110, 123, 126, 141, 149, 178, 181, 195, 202, 214, 226, 238, 242, 243, 260, 281, 284, 292, 292, 313, 314, 338, 340, 342, 343, 353, 356, 362, 388, 395, 397, 402, 411, 423, 442, 444, 448, 458, 460, 468, 486, 486, 518, 532, 547, 573, 586, 591, 616, 644]}, "(0, ζ, 0)": {"ζ = 0": [0, 0, 0, 49, 60, 64, 65, 83, 86, 96, 111, 126, 136, 143, 151, 179, 190, 199, 202, 223, 224, 231, 238, 248, 252, 291, 293, 296, 301, 303, 310, 332, 338, 341, 352, 361, 370, 371, 385, 397, 406, 413, 414, 425, 432, 432, 448, 459, 465, 479, 486, 494, 503, 518, 546, 563, 570, 610, 616, 629], "ζ = 1/4*": [29, 44, 48, 56, 59, 64, 73, 84, 90, 91, 118, 128, 142, 153, 155, 168, 175, 189, 206, 208, 227, 230, 238, 240, 263, 265, 286, 292, 309, 314, 318, 328, 336, 348, 349, 358, 361, 374, 379, 382, 406, 406, 412, 422, 432, 437, 454, 457, 471, 475, 476, 485, 519, 526, 550, 575, 582, 601, 621, 625], "ζ = 1/2": [44, 44, 59, 59, 72, 72, 78, 78, 95, 95, 129, 129, 148, 148, 159, 159, 179, 179, 204, 204, 219, 219, 243, 243, 267, 267, 282, 282, 304, 304, 317, 317, 344, 344, 360, 360, 364, 364, 376, 376, 404, 404, 413, 413, 434, 434, 458, 458, 467, 467, 482, 482, 528, 528, 571, 571, 600, 600, 618, 618]}, "(0, 0, ζ)": {"ζ = 0": [0, 0, 0, 47, 60, 64, 66, 83, 96, 106, 111, 126, 136, 144, 151, 179, 190, 199, 201, 223, 225, 231, 243, 245, 252, 273, 293, 301, 302, 310, 329, 333, 338, 345, 352, 361, 367, 370, 389, 396, 397, 413, 423, 425, 432, 432, 449, 459, 464, 479, 486, 494, 508, 524, 546, 562, 573, 595, 610, 629], "ζ = 1/4*": [27, 30, 46, 47, 59, 65, 68, 79, 94, 108, 113, 130, 134, 147, 156, 181, 190, 199, 200, 215, 217, 242, 243, 244, 248, 269, 301, 304, 311, 312, 330, 332, 335, 341, 356, 357, 362, 367, 391, 391, 398, 414, 416, 417, 433, 435, 448, 455, 459, 482, 483, 495, 512, 525, 551, 564, 574, 586, 617, 629], "ζ = 1/2": [46, 46, 48, 48, 64, 64, 74, 74, 98, 98, 126, 126, 138, 138, 180, 180, 190, 190, 200, 200, 242, 242, 244, 244, 247, 247, 303, 303, 320, 320, 329, 329, 337, 337, 356, 356, 366, 366, 381, 381, 403, 403, 419, 419, 436, 436, 453, 453, 462, 462, 492, 492, 521, 521, 562, 562, 575, 575, 625, 625]}}, "density_of_states": {"bin_width_cm-1": 40, "percent_of_modes": [1, 11, 6, 7, 7, 6, 6, 7, 10, 7, 8, 7, 3, 4, 4, 5, 0]}, "mean_frequency_cm-1": 307, "mean_frequency_by_element_cm-1": {"Bi": 104, "Sc": 275, "O": 385}, "debye_temperature_of_the_mean_frequency_K": 589, "widest_gap_cm-1": 0, "zero_point_energy_meV_per_atom": 57.1, "vibrational_free_energy_meV_per_atom": {"50 K": 57, "100 K": 54, "200 K": 43, "298 K": 23, "600 K": -76, "1000 K": -263}, "vibrational_entropy_J_per_K_mol_atoms": {"50 K": 2.5, "100 K": 6.9, "200 K": 15.7, "298 K": 23.1, "600 K": 38.6, "1000 K": 50.9}, "isochoric_heat_capacity_J_per_K_mol_atoms": {"50 K": 4.1, "100 K": 9.0, "200 K": 16.6, "298 K": 20.2, "600 K": 23.6, "1000 K": 24.4}, "isochoric_specific_heat_at_298_K_J_per_g_K": 0.335, "mean_on_site_force_constant_N_per_m": {"Bi": 217, "Sc": 236, "O": 158}, "rms_displacement_along_one_axis_at_298_K_Å": {"Bi": 0.087, "Sc": 0.077, "O": 0.094}, "rms_displacement_along_one_axis_at_0_K_Å": {"Bi": 0.033, "Sc": 0.042, "O": 0.059}, "rms_displacement_by_axis_at_298_K_Å": {"Bi": {"a": 0.1, "b": 0.08, "c": 0.076}, "Sc": {"a": 0.077, "b": 0.071, "c": 0.082}, "O": {"a": 0.1, "b": 0.087, "c": 0.096}}}, "ground_state": {"method": "r²SCAN", "program": "dft", "energy_above_hull_meV_per_atom": 57, "magnetic_order": "none"}, "notes_on_the_results": {"notes": ["The zone's boundary is listed only where a wave doubles the cell. The softest mode there has 90% of its kinetic energy on Bi, and moves the atoms mostly along a. Bi moves furthest.", "The spectrum has no gap wider than 6 cm⁻¹.", "The remaining notes are on the crystal's structure and ground state.", "Another structure of this formula, one from the Materials Project in space group C2/c, lies 31 meV per atom below the crystal.", "Without spin–orbit coupling, a wide gap in r²SCAN of an oxide of Bi is typically within about 10% of the measured edge of absorption."]}, "run_times": {"this_property": ["r²SCAN single point (20 atoms, 64 k-points): 16 s on 4 vCPUs (AMD EPYC).", "r²SCAN single point, 140 runs: from 7 s (20 atoms, 64 k-points) to 1.7 min (40 atoms, 32 k-points) on 16 vCPUs, summing to 81 min.", "r²SCAN DFPT permittivity and Born charges with their ground state (20 atoms, 36 k-points, further k-points of its own for the field's response): 21 s on 16 vCPUs (Intel Xeon).", "phonopy, phonon spectrum and thermal properties from given force constants (20 atoms): 5 s on 4 vCPUs (AMD EPYC).", "phonopy, phonon density of states from given force constants (20 atoms): 3 s on 4 vCPUs (AMD EPYC).", "phonopy, phonon dispersion from given force constants (20 atoms): 1 s on 4 vCPUs (AMD EPYC).", "Together these used 22 vCPU-hours."]}}